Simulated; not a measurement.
{"formula": "KBa2Cr2F11", "space_group": "I4/mmm", "property": "effective masses", "method": {"name": "r²SCAN+U without spin–orbit coupling or phonons, as the bare bands' conductivity masses, averaged over each edge's carriers at 300 K", "program": "The DFT code and BoltzTraP2 26.3.1"}, "notes": ["A carrier's mass is the harmonic mean over directions.", "The distance to the next band is the least at one k-point, among the states within 0.1 eV of the edge.", "The moments are held in their order, which a real crystal may have lost at 300 K. Another order, even of nearly the same energy, can halve or double a heavy mass.", "Values are capped at 50 mₑ. A heavier mass is only rough, and the interpolation's noise can make it far too light.", "These masses can depend strongly on the U, and with the same U two codes differed by a quarter in one of our tests. Real carriers in such a crystal may hop as small polarons, which are left out.", "Coordinates of k are in the reciprocal axes of the conventional cell.", "The remaining notes are on the crystal's structure and ground state.", "In our tests on five chlorides and bromides, the gap in r²SCAN with a U was up to 1.5 eV too narrow. We have tested no fluoride, whose gap may be several eV too narrow.", "r²SCAN+U can choose the wrong magnetic order, or give one to a crystal that really has none."], "caution": "Some of these results are doubtful; see the notes after them.", "structure": {"cell": {"a": 5.878, "c": 15.277}, "sites": [["K", "2a", 0, 0, 0], ["Ba", "4d", 0, 0.5, 0.25], ["Cr", "4e", 0, 0, 0.3766], ["F", "2b", 0, 0, 0.5], ["F", "4e", 0, 0, 0.2519], ["F", "16m", 0.2296, 0.2296, 0.3693]], "relaxed_in": "r²SCAN+U (U = 1 eV on Cr)", "starting_structure": "a calculated one, made by putting other elements into a structure from the Materials Project or the Crystallography Open Database and relaxing it with the learned potential PET-OMat"}, "values": {"electron_mass_mₑ": 5.1, "electron_masses_by_direction_mₑ": {"in the ab plane": 7.3, "along c": 3.2}, "electron_density_of_states_mass_mₑ": 4.1, "effective_density_of_conduction_states_at_300_K_per_cm3": 2.1e+20, "conduction_bottom_at": "zone-boundary point k = (0, 0, 1)", "distance_to_the_next_conduction_band_of_its_spin_eV": 0.2, "hole_mass_mₑ": 34, "hole_masses_by_direction_mₑ": {"in the ab plane": 23, "along c": "over 50"}, "hole_density_of_states_mass_mₑ": 18, "effective_density_of_valence_states_at_300_K_per_cm3": 2e+21, "valence_top_at": "zone-boundary point k = (0.5, 0.5, 0.5)", "distance_to_the_next_valence_band_of_its_spin_eV": 0.0}, "ground_state": {"method": "r²SCAN+U", "program": "dft", "energy_above_hull_meV_per_atom": 27, "magnetic_order": "antiferromagnetic"}, "notes_on_the_results": {"notes": ["Holes, whose edge lies at the zone-boundary point k = (0.5, 0.5, 0.5): 22.7 mₑ in the ab plane and over 1500 along c, with a harmonic mean of 33.8. Their density-of-states mass, with all bands and valleys, is 18.2 mₑ. At the edge's own wavevector, the next band of its spin lies 0.12 eV lower. Among the states within 0.1 eV of the edge, that vertical distance falls to zero."], "on_the_method": {"known_error": "We have no test on magnets or on bands as narrow as its electrons' and holes', whose masses depend strongly on the functional and the U, and whose real carriers often hop as small polarons."}}, "run_times": {"this_property": ["r²SCAN+U single point with band energies, 4 runs (16 atoms, 147 k-points, spin-polarised): from 26 s (bands at 27 k-points) to 2.2 min (bands at 320 k-points) on 16 vCPUs (Intel Xeon), summing to 4.9 min.", "r²SCAN+U single point with band energies (16 atoms, 147 k-points, bands at 1 k-point, spin-polarised): 31 s on 4 vCPUs (Intel Xeon).", "BoltzTraP2, band interpolation and Boltzmann transport (16 atoms, 10 bands, 66 irreducible k-points): 5 s on 4 vCPUs (AMD EPYC).", "Together these used 81 vCPU-minutes."]}}